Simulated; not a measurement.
{"material": "amorphous SiO₂/largely crystalline HfO₂ with an oxide layer of 50% Gd and 50% Nb", "family": "dipole layers between amorphous silica and largely crystalline hafnia", "design": {"dopant": "Nb", "codopant": "Gd", "share": 50}, "added_cations_1e14_per_cm2": {"Gd": 3.63, "Nb": 3.63}, "method": "Learned potentials made this structure. NEP89 quenched the two films, and PET-MAD relaxed them, and then, with every mass set to 25 u, melted the middle of the stack at 5000 K, held it at 3200 K for 4.5 ps, cooled it to 1400 K in 9 ps and then to 100 K, and relaxed it. r²SCAN in VASP at 420 eV (PAW, Γ point, dipole correction) then relaxed it for up to 12 steps, towards 0.12 eV/Å. Atoms tagged 0 stayed where the potentials put them, and those tagged 2 moved as one body. A threshold shift is the vacuum step of a blank, which is the same stack with a layer of HfO₂, less this stack's. The learned potential is poor for open 4f shells, so it melted Y in place of Gd, and only the DFT relaxation tells the two apart. There Gd is trivalent, with its 4f electrons held in the core, so their levels are left out of the gap. Our DFT code has no PAW file of Eu, Gd or Yb with 4f in the core, so VASP calculated these cells. The undoped ones are our DFT code's.", "check_against_measurements": "This method missed its check: for six elements, differences between mean shifts were 0.32 V off, where 0.25 was allowed and predicting no change gives 0.44. That supports a large change's direction, and not its size. The other quantities are unchecked. Measured with Gd alone, in other stacks: about −0.35 V from a cap of unknown dose, though +0.11 V without the gate's silicon overlayer (Caraveo-Frescas et al., Applied Physics Letters, 2012). No measured shift was compared for Nb.", "limits": "There is no silicon channel, gate metal or fixed charge, and the layer was put at the interface by hand. The potentials have no explicit long-range electrostatics. PET-MAD's energies favour large dipoles more than r²SCAN's do, so it probably exaggerates differences between layers. The slab's free faces can set its gap. The melt's height is fixed by an assumed volume for each oxide, which the added thickness mostly repeats.", "note": "This is one small glass. Its step scatters from glass to glass by 0.6 to 1.2 V, depending on the layer, so only the mean of many is a prediction. A state's shares are of its weight inside VASP's PAW spheres, and another division would give other shares.", "zero_of_the_shifts": "The blank only adds HfO₂ to HfO₂, which should shift nothing, yet its vacuum step lies 0.26 ± 0.05 V from that of the stack with no layer, for an unknown cause. So the zero of these shifts is unsure by about that much, and those from the blank were mostly more negative than the measured ones. This layer's mean shift is negative from the blank and positive from the stack with no layer, so the calculation doesn't show which way it moves a threshold.", "threshold_shift_of_all_cells_V": {"mean": -0.213, "standard_error": 0.074, "cells": 127, "mean_from_the_stack_with_no_layer": 0.05}, "r2SCAN": {"vacuum_step_hafnia_less_silica_eV": -1.094, "slab_gap_eV": 3.499, "highest_filled_state_shares": {"O": 0.91, "Si": 0.0, "Hf": 0.06, "Nb": 0.0, "Gd": 0.02}, "lowest_empty_state_shares": {"O": 0.15, "Si": 0.0, "Hf": 0.01, "Nb": 0.77, "Gd": 0.06}, "threshold_shift_V": 0.21, "largest_force_left_eV_per_angstrom": 0.303, "dopants": {"Gd": {"effective_coordination_number": 5.33, "oxygen_bond_angstrom": 2.285, "share_of_its_oxygens_on_Si": 0.22, "share_of_its_oxygens_on_Hf": 0.5}, "Nb": {"effective_coordination_number": 4.44, "oxygen_bond_angstrom": 1.925, "share_of_its_oxygens_on_Si": 0.16, "share_of_its_oxygens_on_Hf": 0.58}}, "Si_O_Si_bridges": 45, "oxygens_on_one_Si": 6, "O_O_bonds": 0}, "structure_from_the_learned_potentials": {"cell_angstrom": [10.5, 10.5, 30.0], "elements": "O Si O O O O Si O O O Si O O Si O O Si Si Si O O Si O O O Si Si O Si O O O Si O O Si Si O O Si O Si O Si O O O O Si Si O O Si O O Si O O Si O O O O O O O Si O O O Si O O O Hf O O O O O Hf O O Hf O O Hf O O O Hf O O O Hf O O O Hf O Hf O O O O O O O O O O O Hf O O Hf Hf Hf O O Hf O O Hf Hf Hf Hf Hf Hf Hf O O O Hf Hf Hf O O O O O O Hf O O O Nb O Nb O Nb O O Gd O Gd O Nb O O O O Gd O O Gd O O", "tags": "010010001011001101110100101100110100100110001000000100100001011101101111112212221112112212212112212111222112122222112122222121222111111121111212111111111111111111111111", "positions_angstrom": [[7.891, 5.193, 6.589], [9.259, 1.889, 10.693], [6.822, 0.282, 8.318], [1.609, 0.13, 8.269], [1.907, 1.397, 10.52], [0.536, 1.276, 6.147], [8.693, 3.921, 7.253], [8.406, 7.182, 8.29], [1.926, 0.062, 13.856], [0.491, 7.145, 8.182], [8.887, 4.84, 10.337], [7.766, 1.736, 10.125], [2.058, 3.404, 5.639], [9.74, 7.282, 9.228], [9.972, 6.045, 10.271], [6.982, 8.469, 9.904], [4.563, 2.6, 8.527], [0.908, 9.314, 13.874], [3.046, 5.064, 11.981], [7.572, 5.76, 10.819], [5.439, 8.671, 8.022], [9.621, 9.398, 11.56], [3.94, 5.146, 5.5], [1.858, 6.798, 5.909], [3.021, 5.472, 10.369], [4.308, 0.776, 6.198], [6.548, 6.981, 10.442], [0.5, 8.976, 12.357], [6.03, 9.64, 9.172], [7.02, 7.79, 6.116], [3.794, 9.199, 12.633], [3.796, 1.285, 12.366], [7.302, 1.797, 8.584], [9.761, 8.691, 10.076], [4.41, 7.724, 5.754], [0.564, 7.515, 6.586], [4.47, 8.719, 11.265], [9.622, 7.086, 5.958], [4.414, 2.258, 5.45], [3.1, 2.211, 11.248], [9.589, 0.584, 11.608], [1.221, 1.483, 9.071], [6.127, 2.892, 8.625], [3.434, 6.524, 6.236], [4.558, 5.199, 12.544], [3.928, 3.719, 7.573], [5.436, 10.142, 5.841], [4.317, 1.161, 7.79], [8.194, 6.815, 6.709], [3.628, 3.622, 5.984], [8.135, 2.38, 7.3], [2.06, 5.796, 13.014], [0.884, 2.815, 6.568], [3.536, 6.479, 7.846], [10.15, 1.661, 9.364], [1.424, 10.497, 6.647], [8.848, 4.271, 8.813], [2.868, 0.084, 5.911], [5.616, 8.594, 6.405], [9.294, 3.487, 11.209], [0.703, 9.109, 6.328], [5.647, 7.587, 11.772], [2.54, 3.508, 11.977], [5.057, 10.012, 10.418], [10.112, 3.799, 6.479], [4.084, 2.607, 10.046], [3.836, 6.504, 9.433], [1.507, 2.741, 8.084], [5.448, 6.255, 9.514], [8.359, 8.895, 12.399], [3.473, 0.11, 13.409], [3.555, 7.947, 10.185], [3.346, 9.286, 17.474], [2.915, 8.69, 20.248], [10.102, 0.656, 23.021], [8.354, 10.04, 22.734], [10.236, 0.874, 20.858], [6.602, 9.718, 24.546], [8.353, 7.316, 22.542], [8.35, 2.067, 22.534], [5.612, 6.428, 13.756], [6.878, 1.734, 17.349], [8.509, 7.941, 16.06], [4.851, 8.571, 24.123], [10.059, 3.474, 20.827], [10.238, 8.665, 20.42], [1.351, 8.572, 24.126], [1.35, 4.794, 22.736], [8.402, 1.089, 19.137], [4.851, 10.041, 22.731], [8.351, 3.318, 24.12], [4.656, 3.748, 18.65], [8.352, 4.792, 22.734], [2.848, 4.767, 16.944], [4.848, 4.576, 16.816], [3.102, 2.025, 24.49], [3.106, 7.276, 24.499], [10.081, 6.158, 20.939], [6.601, 5.905, 23.025], [4.669, 1.014, 18.803], [8.444, 7.411, 20.217], [3.079, 6.14, 20.891], [4.849, 4.793, 22.735], [6.598, 7.277, 24.494], [6.6, 2.026, 24.488], [4.253, 6.476, 18.577], [8.76, 3.551, 18.607], [4.848, 7.318, 22.539], [3.146, 0.937, 20.899], [4.849, 2.067, 22.534], [10.098, 2.024, 24.493], [1.351, 10.042, 22.733], [3.101, 0.656, 23.019], [1.348, 7.32, 22.544], [1.481, 8.108, 14.86], [8.242, 2.526, 20.546], [8.353, 8.57, 24.125], [10.194, 4.843, 19.335], [3.1, 9.718, 24.546], [1.348, 2.069, 22.536], [4.85, 3.318, 24.12], [10.103, 9.717, 24.55], [10.099, 7.275, 24.502], [1.324, 7.458, 20.484], [10.101, 5.908, 23.028], [1.403, 2.169, 20.441], [1.35, 3.32, 24.122], [6.603, 0.654, 23.018], [3.1, 5.908, 23.027], [6.603, 0.032, 18.85], [9.888, 0.819, 17.182], [6.493, 0.906, 20.792], [8.082, 9.104, 19.133], [2.906, 4.829, 19.063], [4.744, 7.34, 20.311], [4.856, 2.454, 20.382], [6.6, 4.466, 24.548], [6.607, 6.67, 20.736], [1.517, 0.55, 18.982], [6.569, 3.499, 20.621], [1.272, 6.159, 18.973], [10.1, 4.465, 24.55], [9.991, 10.258, 19.107], [3.099, 4.466, 24.55], [5.199, 2.934, 15.724], [1.234, 3.536, 18.88], [10.354, 8.131, 16.213], [4.3, 6.168, 15.322], [5.761, 1.12, 15.742], [10.059, 9.578, 14.772], [3.257, 10.182, 19.032], [8.939, 3.465, 15.898], [4.341, 0.306, 14.745], [5.144, 7.915, 16.818], [0.078, 6.266, 16.118], [2.09, 5.913, 15.108], [8.845, 6.258, 18.665], [8.716, 2.236, 17.209], [7.127, 0.909, 14.607], [5.312, 8.991, 19.318], [7.272, 5.672, 14.253], [0.316, 8.779, 17.839], [8.28, 5.618, 16.159], [6.331, 5.898, 16.995], [5.912, 8.204, 14.681], [7.766, 9.278, 14.385], [6.095, 9.966, 16.852], [3.071, 3.457, 20.634]]}, "structure_after_r2SCAN": {"cell_angstrom": [10.5, 10.5, 30.0], "elements": "O Si O O O O Si O O O Si O O Si O O Si Si Si O O Si O O O Si Si O Si O O O Si O O Si Si O O Si O Si O Si O O O O Si Si O O Si O O Si O O Si O O O O O O O Si O O O Si O O O Hf O O O O O Hf O O Hf O O Hf O O O Hf O O O Hf O O O Hf O Hf O O O O O O O O O O O Hf O O Hf Hf Hf O O Hf O O Hf Hf Hf Hf Hf Hf Hf O O O Hf Hf Hf O O O O O O Hf O O O Nb O Nb O Nb O O Gd O Gd O Nb O O O O Gd O O Gd O O", "tags": "010010001011001101110100101100110100100110001000000100100001011101101111112212221112112212212112212111222112122222112122222121222111111121111212111111111111111111111111", "positions_angstrom": [[7.891, 5.193, 6.589], [9.258, 1.903, 10.694], [6.822, 0.282, 8.318], [1.609, 0.13, 8.269], [1.914, 1.411, 10.516], [0.536, 1.276, 6.147], [8.693, 3.921, 7.253], [8.406, 7.182, 8.29], [1.852, 0.167, 13.744], [0.491, 7.145, 8.182], [8.878, 4.848, 10.336], [7.767, 1.746, 10.123], [2.058, 3.404, 5.639], [9.74, 7.282, 9.228], [9.965, 6.049, 10.27], [6.968, 8.462, 9.9], [4.563, 2.6, 8.527], [0.84, 9.419, 13.823], [2.904, 5.127, 11.927], [7.559, 5.773, 10.803], [5.439, 8.671, 8.022], [9.573, 9.407, 11.541], [3.94, 5.146, 5.5], [1.858, 6.798, 5.909], [2.915, 5.486, 10.309], [4.308, 0.776, 6.198], [6.521, 6.986, 10.451], [0.446, 8.972, 12.332], [6.03, 9.64, 9.172], [7.02, 7.79, 6.116], [3.734, 9.258, 12.592], [3.807, 1.357, 12.353], [7.302, 1.797, 8.584], [9.722, 8.696, 10.061], [4.41, 7.724, 5.754], [0.564, 7.515, 6.586], [4.432, 8.754, 11.242], [9.622, 7.086, 5.958], [4.414, 2.258, 5.45], [3.082, 2.265, 11.238], [9.578, 0.594, 11.604], [1.221, 1.483, 9.071], [6.127, 2.892, 8.625], [3.434, 6.524, 6.236], [4.392, 5.35, 12.526], [3.928, 3.719, 7.573], [5.436, 10.142, 5.841], [4.317, 1.161, 7.79], [8.194, 6.815, 6.709], [3.628, 3.622, 5.984], [8.135, 2.38, 7.3], [1.851, 5.863, 12.882], [0.884, 2.815, 6.568], [3.536, 6.479, 7.846], [10.15, 1.662, 9.366], [1.424, 10.497, 6.647], [8.848, 4.271, 8.813], [2.868, 0.084, 5.911], [5.616, 8.594, 6.405], [9.29, 3.497, 11.205], [0.703, 9.109, 6.328], [5.614, 7.64, 11.763], [2.482, 3.547, 11.961], [5.043, 10.032, 10.399], [10.112, 3.799, 6.479], [4.069, 2.653, 10.038], [3.794, 6.51, 9.43], [1.507, 2.741, 8.084], [5.4, 6.245, 9.562], [8.29, 8.957, 12.38], [3.418, 0.175, 13.364], [3.522, 7.96, 10.178], [3.154, 9.513, 17.313], [2.73, 8.922, 20.115], [9.917, 0.937, 22.867], [8.169, 10.32, 22.58], [10.032, 1.147, 20.719], [6.417, 9.998, 24.392], [8.168, 7.597, 22.388], [8.164, 2.347, 22.38], [5.493, 6.541, 13.715], [6.673, 2.026, 17.261], [8.4, 8.148, 16.031], [4.666, 8.851, 23.969], [9.878, 3.735, 20.696], [10.038, 8.913, 20.345], [1.165, 8.853, 23.972], [1.165, 5.074, 22.582], [8.226, 1.312, 19.001], [4.666, 10.321, 22.577], [8.166, 3.598, 23.966], [4.484, 3.978, 18.565], [8.167, 5.072, 22.58], [2.699, 4.952, 16.882], [4.692, 4.788, 16.745], [2.917, 2.306, 24.336], [2.921, 7.557, 24.345], [9.911, 6.413, 20.803], [6.416, 6.186, 22.871], [4.503, 1.252, 18.664], [8.265, 7.648, 20.116], [2.894, 6.403, 20.756], [4.664, 5.073, 22.581], [6.413, 7.558, 24.34], [6.415, 2.306, 24.334], [4.097, 6.696, 18.47], [8.65, 3.773, 18.434], [4.662, 7.598, 22.385], [2.96, 1.191, 20.756], [4.664, 2.347, 22.38], [9.912, 2.304, 24.339], [1.166, 10.322, 22.58], [2.916, 0.937, 22.865], [1.163, 7.6, 22.39], [1.413, 8.238, 14.829], [8.092, 2.761, 20.393], [8.168, 8.85, 23.971], [10.03, 5.089, 19.213], [2.915, 9.999, 24.392], [1.162, 2.349, 22.382], [4.665, 3.598, 23.966], [9.918, 9.997, 24.396], [9.913, 7.555, 24.348], [1.128, 7.713, 20.336], [9.916, 6.188, 22.874], [1.227, 2.423, 20.307], [1.164, 3.6, 23.968], [6.418, 0.935, 22.864], [2.915, 6.188, 22.873], [6.427, 0.259, 18.74], [9.649, 0.871, 17.032], [6.306, 1.148, 20.656], [7.899, 9.333, 19.046], [2.737, 5.064, 18.973], [4.557, 7.591, 20.185], [4.687, 2.698, 20.248], [6.415, 4.746, 24.394], [6.419, 6.928, 20.614], [1.304, 0.819, 18.856], [6.416, 3.718, 20.453], [1.108, 6.38, 18.862], [9.915, 4.745, 24.396], [9.797, 10.469, 19.02], [2.914, 4.746, 24.396], [4.99, 3.184, 15.582], [1.072, 3.776, 18.776], [10.264, 8.314, 16.198], [4.154, 6.342, 15.257], [5.621, 1.379, 15.629], [9.997, 9.736, 14.703], [3.058, 10.428, 18.884], [8.852, 3.618, 15.727], [4.243, 0.345, 14.726], [4.983, 8.143, 16.705], [-0.043, 6.426, 16.09], [1.929, 5.996, 15.004], [8.67, 6.491, 18.574], [8.563, 2.398, 17.056], [7.012, 1.192, 14.486], [5.134, 9.22, 19.172], [7.145, 5.782, 14.185], [0.233, 8.95, 17.861], [8.154, 5.779, 16.109], [6.179, 6.089, 16.919], [5.831, 8.329, 14.583], [7.657, 9.508, 14.353], [6.037, 10.196, 16.743], [2.898, 3.697, 20.523]]}, "run_times": ["melt and quench of 2 cells with the learned potential PET-MAD, 64 runs (168 atoms): 2,176 to 6,065 s each on 4 vCPUs (AMD EPYC, Intel Xeon).", "r²SCAN relaxation in VASP, 128 runs (168 atoms): 936 to 8,833 s each on 16 vCPUs (AMD EPYC, Intel Xeon).", "HSE06 single point in VASP, 4 runs (168 atoms): 1,689 to 2,091 s each on 16 vCPUs (AMD EPYC)."]}